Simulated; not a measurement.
{"formula": "AcBN2", "space_group": "P-1", "property": "relaxed structure and formation energy", "method": {"name": "r²SCAN", "program": "dft", "known_error": "On compounds other than oxides and halides in our tests, it missed measured formation enthalpies by 0.06 eV per atom and volumes by 1.6% on average."}, "notes": ["A learned potential took the relaxation's first steps, and DFT finished it. No distortion of lower symmetry was looked for, except any that an order of spins or orbitals brings, so the crystal may be unstable against one.", "The values with spin–orbit coupling rest on a further run, with no atom moved. All the others leave it out.", "The hull is built from a list of measured and predicted phases of these elements, in the same method. Most of those were relaxed by a learned potential and then loosely by DFT, which in a few left the potential's cell as it was.", "A label such as Ac1 counts that element's sites, in the structure's order.", "The formation energy is relative to fcc Ac, α-rhombohedral B and N₂ molecules.", "Actinium has no stable isotope, so this crystal is radioactive.", "The gap in r²SCAN is typically 20 to 30% too narrow, by our tests."], "values": {"formation_energy_eV_per_atom": -1.495, "energy_above_hull_meV_per_atom": 0, "cohesive_energy_eV_per_atom": 6.32, "band_gap_eV": 2.42, "gap_is_direct": false, "least_direct_gap_eV": 2.56, "density_g_per_cm3": 7.9, "volume_Å3_per_atom": 13.96, "magnetic_order": "none", "formation_energy_with_spin_orbit_eV_per_atom": -1.491, "band_gap_with_spin_orbit_eV": 2.41, "least_direct_gap_with_spin_orbit_eV": 2.55, "dimensions_of_bonding": 3, "is_polar": false, "nearest_neighbours_Å": {"B–N": 1.44, "Ac–N": 2.52}, "neighbours": {"Ac1": "9 N at 2.62 to 3.02 Å, 6 B (5 at 3.04 to 3.15 and 1 at 3.79 Å) and 8 Ac at 3.78 to 4.27 Å [2 more B at 4.33 to 4.39 Å]", "Ac2": "8 N at 2.52 to 3.04 Å, 6 B (3 at 3.05 to 3.17 and 3 at 3.80 to 4.03 Å) and 9 Ac at 3.79 to 4.19 Å [2 more B at 4.40 to 4.43 Å]", "Ac3": "9 N (8 at 2.55 to 3.14 and 1 at 3.66 Å), 9 B (5 at 2.95 to 3.19 and 4 at 4.08 to 4.24 Å) and 7 Ac at 3.80 to 4.27 Å [5 more N at 4.27 to 4.36 Å]", "B1, B2 and B3": "3 N at 1.44 to 1.50 Å", "N1": "1 B at 1.46 Å and 5 Ac at 2.63 to 2.79 Å", "N2": "1 B at 1.45 Å and 5 Ac (4 at 2.58 to 2.96 and 1 at 3.66 Å)", "N3": "1 B at 1.44 Å and 4 Ac (3 at 2.52 to 2.67 and 1 at 3.02 Å)", "N4 and N6": "2 B at 1.49 to 1.50 Å (113 to 116° apart) and 4 Ac at 2.62 to 3.06 Å", "N5": "2 B at 1.48 Å (117° apart) and 3 Ac (1 at 2.80, 1 at 2.82 and 1 at 3.02 Å)"}, "lowest_mixture_of_other_formulas": [{"formula": "Ac3B2N5", "space_group": "P2_1/c", "share_of_atoms": 0.833, "formation_energy_eV_per_atom": -1.497, "structure_is_by_analogy": true}, {"formula": "BN", "space_group": "P6_3/mmc", "share_of_atoms": 0.167, "formation_energy_eV_per_atom": -1.379, "structure_is_from": "the Materials Project"}], "energy_above_that_mixture_meV_per_atom": -17}, "structure": {"cell": {"a": 6.71, "b": 7.273, "c": 8.047, "alpha": 105.64, "beta": 90.31, "gamma": 116.4}, "sites": [["Ac", "2i", 0.0493, 0.2901, 0.0632], ["Ac", "2i", 0.0458, 0.288, 0.5804], ["Ac", "2i", 0.4459, 0.1469, 0.2923], ["B", "2i", 0.2342, 0.076, 0.7714], ["B", "2i", 0.3985, 0.7127, 0.3273], ["B", "2i", 0.4017, 0.7246, 0.0208], ["N", "2i", 0.0105, 0.0192, 0.2534], ["N", "2i", 0.2681, 0.5669, 0.4226], ["N", "2i", 0.2712, 0.5937, 0.8515], ["N", "2i", 0.2739, 0.7122, 0.1726], ["N", "2i", 0.3537, 0.1292, 0.9468], ["N", "2i", 0.358, 0.1312, 0.6243]], "relaxed_in": "r²SCAN", "before_relaxation": {"source": "a guess, made by putting other elements into another crystal's structure, and relaxing or resizing it with learned potentials", "space_group": "P-1", "cell": {"a": 6.685, "b": 7.254, "c": 8.018, "alpha": 105.42, "beta": 90.39, "gamma": 116.55}, "sites": [["Ac", "2i", 0.046, 0.2874, 0.0643], ["Ac", "2i", 0.0488, 0.2923, 0.5794], ["Ac", "2i", 0.4487, 0.146, 0.2917], ["B", "2i", 0.232, 0.0763, 0.7712], ["B", "2i", 0.3996, 0.7135, 0.3288], ["B", "2i", 0.4024, 0.7223, 0.0209], ["N", "2i", 0.0141, 0.0211, 0.2531], ["N", "2i", 0.2685, 0.5733, 0.4283], ["N", "2i", 0.2728, 0.5929, 0.8512], ["N", "2i", 0.2735, 0.7109, 0.1726], ["N", "2i", 0.3521, 0.1307, 0.9478], ["N", "2i", 0.3559, 0.1327, 0.6241]]}}, "notes_on_the_results": {"notes": ["Through its 9 N, Ac1 shares faces with 6 Ac, edges with 2 Ac and 5 B, and corners with 6 Ac and 3 B. Through its 8 N, Ac2 shares faces with 5 Ac, edges with 4 Ac and 3 B, and corners with 4 Ac and 5 B. Through its 9 N, Ac3 shares faces with 4 Ac, edges with 6 Ac and 5 B, and corners with 6 Ac and 4 B. Through its 3 N, B1 shares edges with 5 Ac, and corners with 3 Ac and 2 B (B–N–B 116 to 117°). Through its 3 N, B2 shares edges with 4 Ac, and corners with 5 Ac and 2 B (B–N–B 113 to 116°). Through its 3 N, B3 shares edges with 4 Ac, and corners with 4 Ac and 2 B (B–N–B 113 to 117°).", "Another structure of this formula, one built by analogy in space group R3c, lies 36 meV per atom above the crystal.", "The relaxed crystal is itself among the listed phases, one built by analogy with a form of LaBN₂.", "No moments survive from a start with parallel spins.", "The band gap is indirect, from a point near k = (−0.46, 0.13, 0.42) to Γ. The least direct gap lies at Γ. Here k is in the reciprocal axes of the conventional cell."]}, "run_times": {"relaxation_and_ground_state": ["The learned potential PET-MAD, first guess at the structure, which DFT may not use (24 atoms): 13 s on 4 vCPUs (AMD EPYC).", "r²SCAN single point, 2 runs (24 atoms): 37 s (36 k-points, spin-polarised) and 38 s (120 k-points) on 16 vCPUs (Intel Xeon).", "r²SCAN single point (24 atoms, 3×3×3 k-mesh): 26 s on 4 vCPUs (Intel Xeon).", "r²SCAN relaxation (24 atoms, 36 k-points, 9 steps): 2.0 min on 16 vCPUs (Intel Xeon).", "r²SCAN single point with band energies, 4 runs (24 atoms, 36 k-points): from 10 s (bands at 30 k-points) to 48 s (bands at 125 k-points) on 16 vCPUs (Intel Xeon), summing to 91 s.", "r²SCAN+SOC single point with band energies (24 atoms, 3×3×3 k-mesh, bands at 14 k-points): 4.4 min on 16 vCPUs (Intel Xeon).", "Together these used 2.5 vCPU-hours."]}}